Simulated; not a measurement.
{"formula": "CdBeS2", "space_group": "Pna2_1", "property": "point defect", "of": {"defect": "Li on Be's site"}, "method": {"name": "r²SCAN supercell at one k-point, searched from several starting structures in PBEsol, corrected for its size, and set against HSE06's band edges", "program": "VASP 6.6.1, with our DFT code for the band edges and the permittivity, and pydefect 0.10.1 for the correction", "known_error": "Twenty-four acceptors' levels were 0.26 eV from measured ones on average, and mostly too deep, and localised holes were up to 0.8 eV too deep; formation energies were 0.5 eV off for Schottky and Frenkel pairs, nearly all in halides, and a like calculation of neutral oxygen vacancies was 0.8 eV off."}, "notes": ["Charges from +1 to −1 were calculated, in a supercell of 64 atoms whose images lie 11.8 Å apart. There, at one mean-value k-point, away from Γ, VASP relaxed nine defect structures with PBEsol, and then, with r²SCAN, the best at each charge that the defect held. A relaxation stops, often at its first step in the second functional, once it is predicted to gain under 4 meV more in the first or 8 meV in the second, and that gain is counted. One that runs out of steps may have up to 50 meV left. The size correction (after Kumagai and Oba) uses a static permittivity of 8.5 to 9.1 by axis.", "The remaining notes are on the crystal's structure and ground state.", "The gap in r²SCAN is typically 20 to 30% too narrow, by our tests."], "caution": "Some of these results are doubtful; see the notes after them.", "structure": {"cell": {"a": 6.443, "b": 7.657, "c": 6.196}, "sites": [["Cd", "4a", 0.0892, 0.1223, 0], ["Be", "4a", 0.0707, 0.6257, 0.0008], ["S", "4a", 0.0502, 0.596, 0.6592], ["S", "4a", 0.1111, 0.1543, 0.5927]], "relaxed_in": "r²SCAN", "starting_structure": "a calculated one from the Alexandria database"}, "values": {"host_band_gap_eV": 3.6, "stable_charges": [1, 0, -1], "transition_levels": [{"charges": "+1/0", "above_valence_band_eV": null, "below_conduction_band_eV": null}, {"charges": "0/-1", "above_valence_band_eV": 0.66, "below_conduction_band_eV": 2.93, "kind": "hole localised at the defect"}], "formation_energy_with_fermi_level_at_valence_band_top_eV": {"+1": 1.1, "0": 1.22, "-1": 1.88}, "formation_energy_with_fermi_level_in_mid_gap_eV": 0.08, "growth_for_these_energies": {"favours_the_defect": "most", "chemical_potentials_from_elements_at_0_K_eV": {"Li": -2.27, "Be": -2.44}, "in_equilibrium_with": ["the phases into which the crystal would decompose, in its place", "elemental S", "solid BeS from the Materials Project", "solid Li₂S from the Materials Project"]}, "unpaired_electrons": {"+1": 0, "0": 1, "-1": 0}, "capture_of_a_carrier": {"charge_before": 0, "captures": "electron", "zero_phonon_line_eV": 2.93, "relaxation_energy_eV": 0.61, "mean_phonon_energy_meV": 41, "huang_rhys_factor": 14.9, "classical_barrier_to_nonradiative_capture_eV": 2.22, "emission_peak_if_radiative_eV": 2.33, "emission_width_at_300_K_eV": 0.46}}, "ground_state": {"method": "r²SCAN", "program": "our DFT code", "energy_above_hull_meV_per_atom": 31, "magnetic_order": "none"}, "notes_on_the_results": {"notes": ["Aligned by the mean electrostatic potential, HSE06's valence-band top lies 0.41 eV below r²SCAN's, and its conduction-band bottom 0.13 eV above r²SCAN's, whose gap is 3.05 eV with the supercell's settings. Unless it is said below, a deep level stays put while those edges move, so its depth changes by that edge's shift.", "The level (+1/0) isn't settled, since if the localised hole comes out too deep, it comes out too near the valence band. The crossing (+1/−1) doesn't depend on that, and lies 0.39 eV above the valence-band top. At the level (0/−1) the hole is localised on a pair of S that were 3.34 Å apart. Its energy is taken from the orbital that it empties, in the distorted cell with that orbital filled, since r²SCAN would spread it out, and moves with the valence-band top from r²SCAN to HSE06.", "At a charge of −1, it has 4 S at 2.31 Å, where Be had 4 S at 2.11 to 2.14 Å. At a charge of +1, it has 4 S at 2.21 to 2.32 Å, where Be had 4 S at 2.11 to 2.14 Å, and lies 0.5 Å off the site, and 2 S atoms have moved 0.7 to 0.8 Å off their sites, and two S have formed a bond of 2.13 Å. At a charge of 0 the defect has the localised hole. It is shared by two S, which close from 3.34 to 3.01 Å and hold 44% and 23% of its orbital.", "These energies put the crystal 31 meV per atom above its competing phases of other formulas, so it is taken as level with them, which narrows the chemical potentials' range or fixes them.", "At a charge of 0 the defect can capture an electron from the conduction-band bottom, which frees 2.93 eV. The atoms then move, by 3.0 amu^½ Å in mass-weighted distance, and give 0.61 eV to phonons, so the emission peaks at 2.33 eV. Of that relaxation, 0.12 eV is the correction for the cell's size, mostly for the ions' polarisation beyond it. The motion and its forces are only those within the cell. By the forces that set off that motion, the phonons' mean energy is 41 meV, and so the Huang–Rhys factor is 15. That makes the band 0.37 eV wide at half its height in the cold, and 0.46 eV at 300 K. The two states' parabolas cross 2.2 eV up, which is the classical barrier to capture without light. Any error in HSE06's gap passes into these energies. Stiff modes rule the phonons' mean energy, so the Huang–Rhys factor is a lower bound. In our tests in GaN, this method's emission peaks were 0.15 to 0.9 eV too low.", "These numbers aren't settled, and are only for information. Counted from the valence-band top, the runs put the level (+1/0) at 0.12 eV.", "With the Fermi level less than 1.72 eV below the conduction-band bottom its energy is below zero, so it would form until it had pushed the Fermi level back.", "The charge 0 is stable by only 0.27 eV, which is within this method's error, so it may not be stable at all. This Li has no valence electron left to give once the defect's charge is −1, so at +1 the further holes are on the host's atoms. Only the nearest neighbours are listed, so longer bonds may be left out. HSE06 often makes so wide a gap too narrow, by a few tenths of an eV or, in the widest, by over 2 eV, so levels may lie further from one edge or both than is given, and one just inside the true gap may be missed. The edges' error also passes into the formation energies of charged states, and of those with a shallow or localised carrier."]}, "run_times": {"this_property": ["Our DFT code, r²SCAN single point (16 atoms, 36 k-points): 12 s on 4 vCPUs (AMD EPYC).", "Our DFT code, HSE06 single point (16 atoms, 3×3×3 k-mesh): 41 s on 16 vCPUs (AMD EPYC).", "Our DFT code, r²SCAN single point with band energies (16 atoms, 64 k-points, bands at 4 k-points): 17 s on 4 vCPUs (AMD EPYC).", "Our DFT code, r²SCAN DFPT Γ-point phonons, permittivity and Born charges with their ground state (16 atoms, 36 k-points, further k-points of its own for the field's response): 2.8 min on 4 vCPUs (Intel Xeon 6975P-C).", "pydefect, finite-size charge corrections, 16 runs: 2 to 3 s each on 4 vCPUs (AMD EPYC), summing to 40 s.", "Its runs, timed or not, include those on the perfect crystal, and any on an element, but not those behind its hull of competing phases."]}}